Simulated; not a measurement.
{"series": "Single H atoms in oxygen vacancies in amorphous In–Ga–Sn oxide (In:Ga:Sn = 4:1:1)", "what_changes": "the site, named by the metals about the O that was taken out", "about": "These values are gathered from the members' own records, and the series may have further members that aren't given here. A pair of members is compared in the methods that have both. The methods disagree on it if two put it in opposite orders, each by more than any stated margin, and it's otherwise too close to tell if one is within that margin. Signs are counted likewise. A percentage is null where the mean size is within the margin. Agreement between methods doesn't show that they're right.", "quantities": [{"quantity": "the level (+1/−1) from the conduction edge, in eV", "methods_and_checks": ["Plane-wave PAW DFT, in periodic amorphous cells of 52 to 72 metal atoms that a learned potential quenched and r²SCAN relaxed. r²SCAN found the structures, and the hybrids are single points there. DD-PBE0 has 1/ε∞ of exact exchange, and HISS is a double range-separated hybrid. \"HSE06, relaxed\" is no single point, but has each structure converged again in HSE06. At each charge DFT relaxed starting structures about the site, and for a full shell that stayed there a learned potential proposed more. The lowest form at the site was taken, which needn't be the lowest in the cell. Where hops were searched, it then settled, step by step, into any lower minimum that it reaches with its electrons kept, either over less than 0.2 eV or, if that minimum is no hop away, by a way no higher than its lowest hop. Values are for the settled form unless they say otherwise. Only forms with the H on metal were searched, and a hydroxyl beside trapped electrons may lie lower, as one did by 1.1 eV in r²SCAN in a cell of amorphous SnO₂. Further electrons count as the defect's if a metal within 4.2 Å of the H has a good share of them, so their trap may be a new bond beside it. Some starts at −1 moved metals, an O or the H by 1 to 3 Å to make room for one, and how fast such a form arises is unknown. The learned potential followed up only the first round of those starts, and only where that gave a new or lower form. A formation energy has the Fermi level at the conduction edge, counts O from ½O₂ and H from ½H₂ at rest, and has Kumagai and Oba's correction for a charge's images. A level (q/q′) is the Fermi level at which those charges tie. Levels are counted from the same method's conduction edge in the perfect cell, with its atoms at rest, so a negative one is in the gap and a positive one in the band. A site that has no such form, as one that traps nothing, has no value. A random sample of defects was repeated, across some tens of amorphous oxides of In or Sn with various other cations. From each method's conduction edge, 136 levels lay on average 0.53 eV higher in r²SCAN than in the RPA with G₀W₀'s edge, and 0.38 higher in HSE06 (20 and 14% of G₀W₀'s gap). DD-PBE0's and HISS's differed from the RPA's by 2 and 4% of it (root mean squares), though their gaps are 19 and 23% wider. None of those was a one-electron level, or that of a hydroxyl's own search. Shallow forms may ionise in a larger cell. Nothing that this method gives for defects in this film has been checked against measurements. Against six measured amorphous oxides with Sn or Mg, HSE06's gaps were on average 31% too narrow, and HISS's and DD-PBE0's 12 and 15% off (root mean squares). What follows is of the same method in oxides of In, Ga and Zn alone. We found no measured thermodynamic level or formation energy of this defect in an amorphous film, so those and their trends with composition are unchecked. In crystalline ZnO, r²SCAN makes H on an O site a shallow donor, as is observed. Five of hydrogen's harmonic wavenumbers in crystalline ZnO and In₂O₃ were 5.3% from measured ones in r²SCAN (root mean square, with the stretches' anharmonicity taken out), which just misses our bar of 5%. This defect's two were 8% low and 5% high. HSE06's gap of amorphous InGaZnO₄ is 21% under measured ones, and DD-PBE0's and HISS's are 8 to 9% over."], "members": [{"member": "cell 1, site 62 (In4)", "note": "Its trapped form is shallow in r²SCAN.", "r²SCAN": 0.95, "HSE06": 0.79, "DD-PBE0": 0.47, "HISS": 0.43, "HSE06, relaxed": 0.75}, {"member": "cell 1, site 82 (InGaSn)", "note": "Its trapped form is shallow in r²SCAN.", "r²SCAN": 1.25, "HSE06": 1.09, "DD-PBE0": 0.78, "HISS": 0.77, "HSE06, relaxed": 1.03}, {"member": "cell 2, site 110 (In2Ga)", "note": "Its trapped form is shallow in r²SCAN.", "r²SCAN": 0.87, "HSE06": 0.74, "DD-PBE0": 0.42, "HISS": 0.45, "HSE06, relaxed": 0.69}, {"member": "cell 2, site 96 (In2Ga)", "note": "Its trapped form is shallow in r²SCAN.", "r²SCAN": 0.72, "HSE06": 0.58, "DD-PBE0": 0.26, "HISS": 0.25, "HSE06, relaxed": 0.52}, {"member": "cell 3, site 104 (In3Sn)", "note": "Its trapped form is shallow in r²SCAN.", "r²SCAN": 0.98, "HSE06": 0.8, "DD-PBE0": 0.49, "HISS": 0.44, "HSE06, relaxed": 0.74}, {"member": "cell 3, site 149 (In3Sn)", "note": "Its trapped form is shallow in r²SCAN.", "r²SCAN": 1.25, "HSE06": 1.18, "DD-PBE0": 0.86, "HISS": 0.94}, {"member": "cell 4, site 120 (InGa2)", "r²SCAN": 0.74, "HSE06": 0.51, "DD-PBE0": 0.19, "HISS": 0.05, "HSE06, relaxed": 0.48}, {"member": "cell 4, site 70 (In3)", "note": "Its trapped form is shallow in r²SCAN.", "r²SCAN": 0.94, "HSE06": 0.79, "DD-PBE0": 0.47, "HISS": 0.5, "HSE06, relaxed": 0.75}, {"member": "cell 5, site 103 (In3Ga)", "r²SCAN": 0.8, "HSE06": 0.66, "DD-PBE0": 0.35, "HISS": 0.39, "HSE06, relaxed": 0.63}, {"member": "cell 5, site 76 (In3Ga)", "note": "Its defect led to a lower form of the cell. Its trapped form is shallow in r²SCAN.", "r²SCAN": 1.33, "HSE06": 1.22, "DD-PBE0": 0.9, "HISS": 0.93, "HSE06, relaxed": 1.2}, {"member": "cell 6, site 123 (In3Ga)", "r²SCAN": 1.67, "HSE06": 1.45, "DD-PBE0": 1.13, "HISS": 1.08, "HSE06, relaxed": 1.38}, {"member": "cell 6, site 76 (In2Sn)", "r²SCAN": 1.19, "HSE06": 1.07, "DD-PBE0": 0.75, "HISS": 0.77, "HSE06, relaxed": 1.03}], "agreement": {"margin": 0.05, "all methods": {"on_each_member's_sign": {"agree": 11, "disagree": 0, "too_close_to_tell": 1}, "on_each_pair's_order": {"agree": 54, "disagree": 0, "too_close_to_tell": 12}}, "HSE06 against r²SCAN": {"on_each_member's_sign": {"agree": 12, "disagree": 0}, "on_each_pair's_order": {"agree": 57, "disagree": 0, "too_close_to_tell": 9}, "mean_difference": -0.151, "mean_absolute_difference_as_percent_of_the_mean_size": 14.3, "mean_absolute_difference_in_changes_between_members_as_percent_of_their_mean_size": 15.7}, "DD-PBE0 against r²SCAN": {"on_each_member's_sign": {"agree": 12, "disagree": 0}, "on_each_pair's_order": {"agree": 57, "disagree": 0, "too_close_to_tell": 9}, "mean_difference": -0.468, "mean_absolute_difference_as_percent_of_the_mean_size": 44.3, "mean_absolute_difference_in_changes_between_members_as_percent_of_their_mean_size": 15.4}, "HISS against r²SCAN": {"on_each_member's_sign": {"agree": 11, "disagree": 0, "too_close_to_tell": 1}, "on_each_pair's_order": {"agree": 54, "disagree": 0, "too_close_to_tell": 12}, "mean_difference": -0.474, "mean_absolute_difference_as_percent_of_the_mean_size": 44.8, "mean_absolute_difference_in_changes_between_members_as_percent_of_their_mean_size": 34.8}, "HSE06, relaxed against r²SCAN": {"on_each_member's_sign": {"agree": 11, "disagree": 0}, "on_each_pair's_order": {"agree": 49, "disagree": 0, "too_close_to_tell": 6}, "mean_difference": -0.204, "mean_absolute_difference_as_percent_of_the_mean_size": 19.6, "mean_absolute_difference_in_changes_between_members_as_percent_of_their_mean_size": 16.4}}}, {"quantity": "the level (+1/−1) from the conduction edge once each charge has made the most downhill of its lowest few hops, if any, in eV", "methods_and_checks": ["Plane-wave PAW DFT, in periodic amorphous cells of 52 to 72 metal atoms that a learned potential quenched and r²SCAN relaxed. r²SCAN found the structures, and the hybrids are single points there. DD-PBE0 has 1/ε∞ of exact exchange, and HISS is a double range-separated hybrid. \"HSE06, relaxed\" is no single point, but has each structure converged again in HSE06. At each charge DFT relaxed starting structures about the site, and for a full shell that stayed there a learned potential proposed more. The lowest form at the site was taken, which needn't be the lowest in the cell. Where hops were searched, it then settled, step by step, into any lower minimum that it reaches with its electrons kept, either over less than 0.2 eV or, if that minimum is no hop away, by a way no higher than its lowest hop. Values are for the settled form unless they say otherwise. Only forms with the H on metal were searched, and a hydroxyl beside trapped electrons may lie lower, as one did by 1.1 eV in r²SCAN in a cell of amorphous SnO₂. Further electrons count as the defect's if a metal within 4.2 Å of the H has a good share of them, so their trap may be a new bond beside it. Some starts at −1 moved metals, an O or the H by 1 to 3 Å to make room for one, and how fast such a form arises is unknown. The learned potential followed up only the first round of those starts, and only where that gave a new or lower form. A formation energy has the Fermi level at the conduction edge, counts O from ½O₂ and H from ½H₂ at rest, and has Kumagai and Oba's correction for a charge's images. A level (q/q′) is the Fermi level at which those charges tie. Levels are counted from the same method's conduction edge in the perfect cell, with its atoms at rest, so a negative one is in the gap and a positive one in the band. A site that has no such form, as one that traps nothing, has no value. A random sample of defects was repeated, across some tens of amorphous oxides of In or Sn with various other cations. From each method's conduction edge, 136 levels lay on average 0.53 eV higher in r²SCAN than in the RPA with G₀W₀'s edge, and 0.38 higher in HSE06 (20 and 14% of G₀W₀'s gap). DD-PBE0's and HISS's differed from the RPA's by 2 and 4% of it (root mean squares), though their gaps are 19 and 23% wider. None of those was a one-electron level, or that of a hydroxyl's own search. Shallow forms may ionise in a larger cell. Nothing that this method gives for defects in this film has been checked against measurements. Against six measured amorphous oxides with Sn or Mg, HSE06's gaps were on average 31% too narrow, and HISS's and DD-PBE0's 12 and 15% off (root mean squares). What follows is of the same method in oxides of In, Ga and Zn alone. We found no measured thermodynamic level or formation energy of this defect in an amorphous film, so those and their trends with composition are unchecked. In crystalline ZnO, r²SCAN makes H on an O site a shallow donor, as is observed. Five of hydrogen's harmonic wavenumbers in crystalline ZnO and In₂O₃ were 5.3% from measured ones in r²SCAN (root mean square, with the stretches' anharmonicity taken out), which just misses our bar of 5%. This defect's two were 8% low and 5% high. HSE06's gap of amorphous InGaZnO₄ is 21% under measured ones, and DD-PBE0's and HISS's are 8 to 9% over."], "members": [{"member": "cell 1, site 62 (In4)", "note": "Its trapped form is shallow in r²SCAN.", "r²SCAN": 0.95, "HSE06": 0.79, "DD-PBE0": 0.47, "HISS": 0.43, "HSE06, relaxed": 0.75}, {"member": "cell 1, site 82 (InGaSn)", "note": "Its trapped form is shallow in r²SCAN.", "r²SCAN": 1.85, "HSE06": 1.74, "DD-PBE0": 1.42, "HISS": 1.37, "HSE06, relaxed": 1.68}, {"member": "cell 2, site 110 (In2Ga)", "note": "Its trapped form is shallow in r²SCAN.", "r²SCAN": 0.93, "HSE06": 0.74, "DD-PBE0": 0.41, "HISS": 0.26, "HSE06, relaxed": 0.68}, {"member": "cell 2, site 96 (In2Ga)", "note": "Its trapped form is shallow in r²SCAN.", "r²SCAN": 0.93, "HSE06": 0.88, "DD-PBE0": 0.57, "HISS": 0.59, "HSE06, relaxed": 0.81}, {"member": "cell 3, site 104 (In3Sn)", "note": "Its trapped form is shallow in r²SCAN.", "r²SCAN": 0.98, "HSE06": 0.8, "DD-PBE0": 0.49, "HISS": 0.44, "HSE06, relaxed": 0.74}, {"member": "cell 3, site 149 (In3Sn)", "note": "Its trapped form is shallow in r²SCAN.", "r²SCAN": 1.47, "HSE06": 1.47, "DD-PBE0": 1.15, "HISS": 1.17}, {"member": "cell 4, site 120 (InGa2)", "r²SCAN": 0.74, "HSE06": 0.51, "DD-PBE0": 0.19, "HISS": 0.05, "HSE06, relaxed": 0.48}, {"member": "cell 4, site 70 (In3)", "note": "Its trapped form is shallow in r²SCAN.", "r²SCAN": 0.94, "HSE06": 0.79, "DD-PBE0": 0.47, "HISS": 0.5, "HSE06, relaxed": 0.75}, {"member": "cell 5, site 103 (In3Ga)", "r²SCAN": 1.13, "HSE06": 1.04, "DD-PBE0": 0.72, "HISS": 0.67, "HSE06, relaxed": 1.01}, {"member": "cell 5, site 76 (In3Ga)", "note": "Its defect led to a lower form of the cell. Its trapped form is shallow in r²SCAN.", "r²SCAN": 1.53, "HSE06": 1.48, "DD-PBE0": 1.16, "HISS": 1.15, "HSE06, relaxed": 1.47}, {"member": "cell 6, site 123 (In3Ga)", "r²SCAN": 1.67, "HSE06": 1.45, "DD-PBE0": 1.13, "HISS": 1.08, "HSE06, relaxed": 1.38}, {"member": "cell 6, site 76 (In2Sn)", "r²SCAN": 1.25, "HSE06": 1.18, "DD-PBE0": 0.85, "HISS": 0.8, "HSE06, relaxed": 1.14}], "agreement": {"margin": 0.05, "all methods": {"on_each_member's_sign": {"agree": 11, "disagree": 0, "too_close_to_tell": 1}, "on_each_pair's_order": {"agree": 53, "disagree": 2, "too_close_to_tell": 11}}, "HSE06 against r²SCAN": {"on_each_member's_sign": {"agree": 12, "disagree": 0}, "on_each_pair's_order": {"agree": 53, "disagree": 0, "too_close_to_tell": 13}, "mean_difference": -0.125, "mean_absolute_difference_as_percent_of_the_mean_size": 10.4, "mean_absolute_difference_in_changes_between_members_as_percent_of_their_mean_size": 21.8}, "DD-PBE0 against r²SCAN": {"on_each_member's_sign": {"agree": 12, "disagree": 0}, "on_each_pair's_order": {"agree": 53, "disagree": 0, "too_close_to_tell": 13}, "mean_difference": -0.445, "mean_absolute_difference_as_percent_of_the_mean_size": 37.2, "mean_absolute_difference_in_changes_between_members_as_percent_of_their_mean_size": 22.0}, "HISS against r²SCAN": {"on_each_member's_sign": {"agree": 11, "disagree": 0, "too_close_to_tell": 1}, "on_each_pair's_order": {"agree": 53, "disagree": 2, "too_close_to_tell": 11}, "mean_difference": -0.488, "mean_absolute_difference_as_percent_of_the_mean_size": 40.8, "mean_absolute_difference_in_changes_between_members_as_percent_of_their_mean_size": 35.3}, "HSE06, relaxed against r²SCAN": {"on_each_member's_sign": {"agree": 11, "disagree": 0}, "on_each_pair's_order": {"agree": 44, "disagree": 1, "too_close_to_tell": 10}, "mean_difference": -0.183, "mean_absolute_difference_as_percent_of_the_mean_size": 15.6, "mean_absolute_difference_in_changes_between_members_as_percent_of_their_mean_size": 21.7}}}, {"quantity": "the formation energy at charge +1, in eV", "methods_and_checks": ["Plane-wave PAW DFT, in periodic amorphous cells of 52 to 72 metal atoms that a learned potential quenched and r²SCAN relaxed. r²SCAN found the structures, and the hybrids are single points there. DD-PBE0 has 1/ε∞ of exact exchange, and HISS is a double range-separated hybrid. \"HSE06, relaxed\" is no single point, but has each structure converged again in HSE06. At each charge DFT relaxed starting structures about the site, and for a full shell that stayed there a learned potential proposed more. The lowest form at the site was taken, which needn't be the lowest in the cell. Where hops were searched, it then settled, step by step, into any lower minimum that it reaches with its electrons kept, either over less than 0.2 eV or, if that minimum is no hop away, by a way no higher than its lowest hop. Values are for the settled form unless they say otherwise. Only forms with the H on metal were searched, and a hydroxyl beside trapped electrons may lie lower, as one did by 1.1 eV in r²SCAN in a cell of amorphous SnO₂. Further electrons count as the defect's if a metal within 4.2 Å of the H has a good share of them, so their trap may be a new bond beside it. Some starts at −1 moved metals, an O or the H by 1 to 3 Å to make room for one, and how fast such a form arises is unknown. The learned potential followed up only the first round of those starts, and only where that gave a new or lower form. A formation energy has the Fermi level at the conduction edge, counts O from ½O₂ and H from ½H₂ at rest, and has Kumagai and Oba's correction for a charge's images. A level (q/q′) is the Fermi level at which those charges tie. Levels are counted from the same method's conduction edge in the perfect cell, with its atoms at rest, so a negative one is in the gap and a positive one in the band. A site that has no such form, as one that traps nothing, has no value. A random sample of defects was repeated, across some tens of amorphous oxides of In or Sn with various other cations. From each method's conduction edge, 136 levels lay on average 0.53 eV higher in r²SCAN than in the RPA with G₀W₀'s edge, and 0.38 higher in HSE06 (20 and 14% of G₀W₀'s gap). DD-PBE0's and HISS's differed from the RPA's by 2 and 4% of it (root mean squares), though their gaps are 19 and 23% wider. None of those was a one-electron level, or that of a hydroxyl's own search. Shallow forms may ionise in a larger cell. Nothing that this method gives for defects in this film has been checked against measurements. Against six measured amorphous oxides with Sn or Mg, HSE06's gaps were on average 31% too narrow, and HISS's and DD-PBE0's 12 and 15% off (root mean squares). What follows is of the same method in oxides of In, Ga and Zn alone. We found no measured thermodynamic level or formation energy of this defect in an amorphous film, so those and their trends with composition are unchecked. In crystalline ZnO, r²SCAN makes H on an O site a shallow donor, as is observed. Five of hydrogen's harmonic wavenumbers in crystalline ZnO and In₂O₃ were 5.3% from measured ones in r²SCAN (root mean square, with the stretches' anharmonicity taken out), which just misses our bar of 5%. This defect's two were 8% low and 5% high. HSE06's gap of amorphous InGaZnO₄ is 21% under measured ones, and DD-PBE0's and HISS's are 8 to 9% over."], "members": [{"member": "cell 1, site 62 (In4)", "r²SCAN": 2.21, "HSE06": 2.06, "DD-PBE0": 2.38, "HISS": 2.6, "HSE06, relaxed": 2.08}, {"member": "cell 1, site 82 (InGaSn)", "r²SCAN": 2.56, "HSE06": 2.62, "DD-PBE0": 2.95, "HISS": 3.4, "HSE06, relaxed": 2.68}, {"member": "cell 2, site 110 (In2Ga)", "r²SCAN": 2.83, "HSE06": 2.75, "DD-PBE0": 3.08, "HISS": 3.29, "HSE06, relaxed": 2.8}, {"member": "cell 2, site 96 (In2Ga)", "r²SCAN": 2.82, "HSE06": 2.78, "DD-PBE0": 3.11, "HISS": 3.4, "HSE06, relaxed": 2.83}, {"member": "cell 3, site 104 (In3Sn)", "r²SCAN": 2.87, "HSE06": 2.69, "DD-PBE0": 3.02, "HISS": 3.24, "HSE06, relaxed": 2.77}, {"member": "cell 3, site 149 (In3Sn)", "r²SCAN": 2.97, "HSE06": 2.89, "DD-PBE0": 3.22, "HISS": 3.51, "HSE06, relaxed": 2.98}, {"member": "cell 4, site 120 (InGa2)", "r²SCAN": 3.44, "HSE06": 3.4, "DD-PBE0": 3.73, "HISS": 4.06, "HSE06, relaxed": 3.4}, {"member": "cell 4, site 70 (In3)", "r²SCAN": 2.68, "HSE06": 2.62, "DD-PBE0": 2.95, "HISS": 3.23, "HSE06, relaxed": 2.66}, {"member": "cell 5, site 103 (In3Ga)", "r²SCAN": 3.44, "HSE06": 3.39, "DD-PBE0": 3.72, "HISS": 4.03, "HSE06, relaxed": 3.42}, {"member": "cell 5, site 76 (In3Ga)", "note": "Its defect led to a lower form of the cell.", "r²SCAN": 2.62, "HSE06": 2.46, "DD-PBE0": 2.78, "HISS": 2.98, "HSE06, relaxed": 2.47}, {"member": "cell 6, site 123 (In3Ga)", "r²SCAN": 2.97, "HSE06": 2.86, "DD-PBE0": 3.18, "HISS": 3.42, "HSE06, relaxed": 2.9}, {"member": "cell 6, site 76 (In2Sn)", "r²SCAN": 2.24, "HSE06": 2.17, "DD-PBE0": 2.51, "HISS": 2.83, "HSE06, relaxed": 2.19}], "agreement": {"margin": 0.05, "all methods": {"on_each_member's_sign": {"agree": 12, "disagree": 0}, "on_each_pair's_order": {"agree": 52, "disagree": 4, "too_close_to_tell": 10}}, "HSE06 against r²SCAN": {"on_each_member's_sign": {"agree": 12, "disagree": 0}, "on_each_pair's_order": {"agree": 58, "disagree": 1, "too_close_to_tell": 7}, "mean_difference": -0.08, "mean_absolute_difference_as_percent_of_the_mean_size": 3.2, "mean_absolute_difference_in_changes_between_members_as_percent_of_their_mean_size": 16.5}, "DD-PBE0 against r²SCAN": {"on_each_member's_sign": {"agree": 12, "disagree": 0}, "on_each_pair's_order": {"agree": 58, "disagree": 1, "too_close_to_tell": 7}, "mean_difference": 0.248, "mean_absolute_difference_as_percent_of_the_mean_size": 8.9, "mean_absolute_difference_in_changes_between_members_as_percent_of_their_mean_size": 17.2}, "HISS against r²SCAN": {"on_each_member's_sign": {"agree": 12, "disagree": 0}, "on_each_pair's_order": {"agree": 52, "disagree": 4, "too_close_to_tell": 10}, "mean_difference": 0.528, "mean_absolute_difference_as_percent_of_the_mean_size": 18.8, "mean_absolute_difference_in_changes_between_members_as_percent_of_their_mean_size": 33.9}, "HSE06, relaxed against r²SCAN": {"on_each_member's_sign": {"agree": 12, "disagree": 0}, "on_each_pair's_order": {"agree": 58, "disagree": 1, "too_close_to_tell": 7}, "mean_difference": -0.0392, "mean_absolute_difference_as_percent_of_the_mean_size": 2.2, "mean_absolute_difference_in_changes_between_members_as_percent_of_their_mean_size": 18.1}}}, {"quantity": "the formation energy at charge −1, in eV", "methods_and_checks": ["Plane-wave PAW DFT, in periodic amorphous cells of 52 to 72 metal atoms that a learned potential quenched and r²SCAN relaxed. r²SCAN found the structures, and the hybrids are single points there. DD-PBE0 has 1/ε∞ of exact exchange, and HISS is a double range-separated hybrid. \"HSE06, relaxed\" is no single point, but has each structure converged again in HSE06. At each charge DFT relaxed starting structures about the site, and for a full shell that stayed there a learned potential proposed more. The lowest form at the site was taken, which needn't be the lowest in the cell. Where hops were searched, it then settled, step by step, into any lower minimum that it reaches with its electrons kept, either over less than 0.2 eV or, if that minimum is no hop away, by a way no higher than its lowest hop. Values are for the settled form unless they say otherwise. Only forms with the H on metal were searched, and a hydroxyl beside trapped electrons may lie lower, as one did by 1.1 eV in r²SCAN in a cell of amorphous SnO₂. Further electrons count as the defect's if a metal within 4.2 Å of the H has a good share of them, so their trap may be a new bond beside it. Some starts at −1 moved metals, an O or the H by 1 to 3 Å to make room for one, and how fast such a form arises is unknown. The learned potential followed up only the first round of those starts, and only where that gave a new or lower form. A formation energy has the Fermi level at the conduction edge, counts O from ½O₂ and H from ½H₂ at rest, and has Kumagai and Oba's correction for a charge's images. A level (q/q′) is the Fermi level at which those charges tie. Levels are counted from the same method's conduction edge in the perfect cell, with its atoms at rest, so a negative one is in the gap and a positive one in the band. A site that has no such form, as one that traps nothing, has no value. A random sample of defects was repeated, across some tens of amorphous oxides of In or Sn with various other cations. From each method's conduction edge, 136 levels lay on average 0.53 eV higher in r²SCAN than in the RPA with G₀W₀'s edge, and 0.38 higher in HSE06 (20 and 14% of G₀W₀'s gap). DD-PBE0's and HISS's differed from the RPA's by 2 and 4% of it (root mean squares), though their gaps are 19 and 23% wider. None of those was a one-electron level, or that of a hydroxyl's own search. Shallow forms may ionise in a larger cell. Nothing that this method gives for defects in this film has been checked against measurements. Against six measured amorphous oxides with Sn or Mg, HSE06's gaps were on average 31% too narrow, and HISS's and DD-PBE0's 12 and 15% off (root mean squares). What follows is of the same method in oxides of In, Ga and Zn alone. We found no measured thermodynamic level or formation energy of this defect in an amorphous film, so those and their trends with composition are unchecked. In crystalline ZnO, r²SCAN makes H on an O site a shallow donor, as is observed. Five of hydrogen's harmonic wavenumbers in crystalline ZnO and In₂O₃ were 5.3% from measured ones in r²SCAN (root mean square, with the stretches' anharmonicity taken out), which just misses our bar of 5%. This defect's two were 8% low and 5% high. HSE06's gap of amorphous InGaZnO₄ is 21% under measured ones, and DD-PBE0's and HISS's are 8 to 9% over."], "members": [{"member": "cell 1, site 62 (In4)", "note": "Its trapped form is shallow in r²SCAN.", "r²SCAN": 4.12, "HSE06": 3.64, "DD-PBE0": 3.33, "HISS": 3.45, "HSE06, relaxed": 3.58}, {"member": "cell 1, site 82 (InGaSn)", "note": "Its trapped form is shallow in r²SCAN.", "r²SCAN": 5.06, "HSE06": 4.8, "DD-PBE0": 4.51, "HISS": 4.94, "HSE06, relaxed": 4.75}, {"member": "cell 2, site 110 (In2Ga)", "note": "Its trapped form is shallow in r²SCAN.", "r²SCAN": 4.57, "HSE06": 4.23, "DD-PBE0": 3.92, "HISS": 4.2, "HSE06, relaxed": 4.18}, {"member": "cell 2, site 96 (In2Ga)", "note": "Its trapped form is shallow in r²SCAN.", "r²SCAN": 4.27, "HSE06": 3.93, "DD-PBE0": 3.63, "HISS": 3.9, "HSE06, relaxed": 3.88}, {"member": "cell 3, site 104 (In3Sn)", "note": "Its trapped form is shallow in r²SCAN.", "r²SCAN": 4.83, "HSE06": 4.3, "DD-PBE0": 3.99, "HISS": 4.13, "HSE06, relaxed": 4.26}, {"member": "cell 3, site 149 (In3Sn)", "note": "Its trapped form is shallow in r²SCAN.", "r²SCAN": 5.47, "HSE06": 5.24, "DD-PBE0": 4.95, "HISS": 5.38}, {"member": "cell 4, site 120 (InGa2)", "r²SCAN": 4.92, "HSE06": 4.42, "DD-PBE0": 4.1, "HISS": 4.17, "HSE06, relaxed": 4.36}, {"member": "cell 4, site 70 (In3)", "note": "Its trapped form is shallow in r²SCAN.", "r²SCAN": 4.56, "HSE06": 4.19, "DD-PBE0": 3.89, "HISS": 4.24, "HSE06, relaxed": 4.15}, {"member": "cell 5, site 103 (In3Ga)", "r²SCAN": 5.03, "HSE06": 4.72, "DD-PBE0": 4.41, "HISS": 4.8, "HSE06, relaxed": 4.68}, {"member": "cell 5, site 76 (In3Ga)", "note": "Its defect led to a lower form of the cell. Its trapped form is shallow in r²SCAN.", "r²SCAN": 5.29, "HSE06": 4.89, "DD-PBE0": 4.58, "HISS": 4.84, "HSE06, relaxed": 4.86}, {"member": "cell 6, site 123 (In3Ga)", "r²SCAN": 6.3, "HSE06": 5.76, "DD-PBE0": 5.45, "HISS": 5.58, "HSE06, relaxed": 5.66}, {"member": "cell 6, site 76 (In2Sn)", "r²SCAN": 4.62, "HSE06": 4.31, "DD-PBE0": 4.0, "HISS": 4.36, "HSE06, relaxed": 4.26}], "agreement": {"margin": 0.05, "all methods": {"on_each_member's_sign": {"agree": 12, "disagree": 0}, "on_each_pair's_order": {"agree": 54, "disagree": 6, "too_close_to_tell": 6}}, "HSE06 against r²SCAN": {"on_each_member's_sign": {"agree": 12, "disagree": 0}, "on_each_pair's_order": {"agree": 62, "disagree": 0, "too_close_to_tell": 4}, "mean_difference": -0.384, "mean_absolute_difference_as_percent_of_the_mean_size": 7.8, "mean_absolute_difference_in_changes_between_members_as_percent_of_their_mean_size": 18.9}, "DD-PBE0 against r²SCAN": {"on_each_member's_sign": {"agree": 12, "disagree": 0}, "on_each_pair's_order": {"agree": 62, "disagree": 0, "too_close_to_tell": 4}, "mean_difference": -0.69, "mean_absolute_difference_as_percent_of_the_mean_size": 14.0, "mean_absolute_difference_in_changes_between_members_as_percent_of_their_mean_size": 20.0}, "HISS against r²SCAN": {"on_each_member's_sign": {"agree": 12, "disagree": 0}, "on_each_pair's_order": {"agree": 54, "disagree": 6, "too_close_to_tell": 6}, "mean_difference": -0.421, "mean_absolute_difference_as_percent_of_the_mean_size": 8.6, "mean_absolute_difference_in_changes_between_members_as_percent_of_their_mean_size": 42.1}, "HSE06, relaxed against r²SCAN": {"on_each_member's_sign": {"agree": 11, "disagree": 0}, "on_each_pair's_order": {"agree": 51, "disagree": 0, "too_close_to_tell": 4}, "mean_difference": -0.45, "mean_absolute_difference_as_percent_of_the_mean_size": 9.2, "mean_absolute_difference_in_changes_between_members_as_percent_of_their_mean_size": 19.6}}}, {"quantity": "the energy of filling the same site's vacancy from H₂, from charge 0 to +1, for each H and with electrons at the conduction edge, in eV", "methods_and_checks": ["Plane-wave PAW DFT, in periodic amorphous cells of 52 to 72 metal atoms that a learned potential quenched and r²SCAN relaxed. r²SCAN found the structures, and the hybrids are single points there. DD-PBE0 has 1/ε∞ of exact exchange, and HISS is a double range-separated hybrid. \"HSE06, relaxed\" is no single point, but has each structure converged again in HSE06. At each charge DFT relaxed starting structures about the site, and for a full shell that stayed there a learned potential proposed more. The lowest form at the site was taken, which needn't be the lowest in the cell. Where hops were searched, it then settled, step by step, into any lower minimum that it reaches with its electrons kept, either over less than 0.2 eV or, if that minimum is no hop away, by a way no higher than its lowest hop. Values are for the settled form unless they say otherwise. Only forms with the H on metal were searched, and a hydroxyl beside trapped electrons may lie lower, as one did by 1.1 eV in r²SCAN in a cell of amorphous SnO₂. Further electrons count as the defect's if a metal within 4.2 Å of the H has a good share of them, so their trap may be a new bond beside it. Some starts at −1 moved metals, an O or the H by 1 to 3 Å to make room for one, and how fast such a form arises is unknown. The learned potential followed up only the first round of those starts, and only where that gave a new or lower form. A formation energy has the Fermi level at the conduction edge, counts O from ½O₂ and H from ½H₂ at rest, and has Kumagai and Oba's correction for a charge's images. A level (q/q′) is the Fermi level at which those charges tie. Levels are counted from the same method's conduction edge in the perfect cell, with its atoms at rest, so a negative one is in the gap and a positive one in the band. A site that has no such form, as one that traps nothing, has no value. A random sample of defects was repeated, across some tens of amorphous oxides of In or Sn with various other cations. From each method's conduction edge, 136 levels lay on average 0.53 eV higher in r²SCAN than in the RPA with G₀W₀'s edge, and 0.38 higher in HSE06 (20 and 14% of G₀W₀'s gap). DD-PBE0's and HISS's differed from the RPA's by 2 and 4% of it (root mean squares), though their gaps are 19 and 23% wider. None of those was a one-electron level, or that of a hydroxyl's own search. Shallow forms may ionise in a larger cell. Nothing that this method gives for defects in this film has been checked against measurements. Against six measured amorphous oxides with Sn or Mg, HSE06's gaps were on average 31% too narrow, and HISS's and DD-PBE0's 12 and 15% off (root mean squares). What follows is of the same method in oxides of In, Ga and Zn alone. We found no measured thermodynamic level or formation energy of this defect in an amorphous film, so those and their trends with composition are unchecked. In crystalline ZnO, r²SCAN makes H on an O site a shallow donor, as is observed. Five of hydrogen's harmonic wavenumbers in crystalline ZnO and In₂O₃ were 5.3% from measured ones in r²SCAN (root mean square, with the stretches' anharmonicity taken out), which just misses our bar of 5%. This defect's two were 8% low and 5% high. HSE06's gap of amorphous InGaZnO₄ is 21% under measured ones, and DD-PBE0's and HISS's are 8 to 9% over."], "members": [{"member": "cell 1, site 62 (In4)", "note": "The bare vacancy is shallow in r²SCAN.", "r²SCAN": -0.74, "HSE06": -0.68, "DD-PBE0": -0.41, "HISS": -0.69, "HSE06, relaxed": -0.61}, {"member": "cell 1, site 82 (InGaSn)", "note": "The bare vacancy is shallow in r²SCAN.", "r²SCAN": -0.59, "HSE06": -0.39, "DD-PBE0": -0.09, "HISS": -0.16, "HSE06, relaxed": -0.35}, {"member": "cell 2, site 110 (In2Ga)", "r²SCAN": -0.93, "HSE06": -0.86, "DD-PBE0": -0.55, "HISS": -0.8, "HSE06, relaxed": -0.81}, {"member": "cell 2, site 96 (In2Ga)", "r²SCAN": -0.09, "HSE06": 0.14, "DD-PBE0": 0.46, "HISS": 0.43, "HSE06, relaxed": 0.18}, {"member": "cell 3, site 104 (In3Sn)", "r²SCAN": -0.78, "HSE06": -0.56, "DD-PBE0": -0.26, "HISS": -0.31, "HSE06, relaxed": -0.5}, {"member": "cell 3, site 149 (In3Sn)", "r²SCAN": -0.42, "HSE06": -0.23, "DD-PBE0": 0.07, "HISS": -0.05, "HSE06, relaxed": -0.19}, {"member": "cell 4, site 120 (InGa2)", "r²SCAN": -0.64, "HSE06": -0.33, "DD-PBE0": -0.01, "HISS": 0.14, "HSE06, relaxed": -0.3}, {"member": "cell 4, site 70 (In3)", "note": "The bare vacancy is shallow in r²SCAN.", "r²SCAN": -1.2, "HSE06": -1.04, "DD-PBE0": -0.75, "HISS": -0.96, "HSE06, relaxed": -0.98}, {"member": "cell 5, site 103 (In3Ga)", "note": "The bare vacancy is shallow in r²SCAN.", "r²SCAN": -0.53, "HSE06": -0.41, "DD-PBE0": -0.13, "HISS": -0.44, "HSE06, relaxed": -0.37}, {"member": "cell 6, site 123 (In3Ga)", "note": "The bare vacancy is shallow in r²SCAN.", "r²SCAN": -1.16, "HSE06": -1.1, "DD-PBE0": -0.82, "HISS": -1.13, "HSE06, relaxed": -1.03}], "agreement": {"margin": 0.05, "all methods": {"on_each_member's_sign": {"agree": 7, "disagree": 3}, "on_each_pair's_order": {"agree": 38, "disagree": 4, "too_close_to_tell": 3}}, "HSE06 against r²SCAN": {"on_each_member's_sign": {"agree": 9, "disagree": 1}, "on_each_pair's_order": {"agree": 40, "disagree": 1, "too_close_to_tell": 4}, "mean_difference": 0.162, "mean_absolute_difference_as_percent_of_the_mean_size": 22.9, "mean_absolute_difference_in_changes_between_members_as_percent_of_their_mean_size": 25.0}, "DD-PBE0 against r²SCAN": {"on_each_member's_sign": {"agree": 7, "disagree": 2, "too_close_to_tell": 1}, "on_each_pair's_order": {"agree": 40, "disagree": 1, "too_close_to_tell": 4}, "mean_difference": 0.459, "mean_absolute_difference_as_percent_of_the_mean_size": 64.8, "mean_absolute_difference_in_changes_between_members_as_percent_of_their_mean_size": 29.2}, "HISS against r²SCAN": {"on_each_member's_sign": {"agree": 7, "disagree": 2, "too_close_to_tell": 1}, "on_each_pair's_order": {"agree": 38, "disagree": 4, "too_close_to_tell": 3}, "mean_difference": 0.311, "mean_absolute_difference_as_percent_of_the_mean_size": 43.9, "mean_absolute_difference_in_changes_between_members_as_percent_of_their_mean_size": 72.7}, "HSE06, relaxed against r²SCAN": {"on_each_member's_sign": {"agree": 9, "disagree": 1}, "on_each_pair's_order": {"agree": 40, "disagree": 1, "too_close_to_tell": 4}, "mean_difference": 0.212, "mean_absolute_difference_as_percent_of_the_mean_size": 29.9, "mean_absolute_difference_in_changes_between_members_as_percent_of_their_mean_size": 22.3}}}, {"quantity": "the energy of filling the same site's vacancy from H₂, from charge +2 to +1, for each H and with electrons at the conduction edge, in eV", "methods_and_checks": ["Plane-wave PAW DFT, in periodic amorphous cells of 52 to 72 metal atoms that a learned potential quenched and r²SCAN relaxed. r²SCAN found the structures, and the hybrids are single points there. DD-PBE0 has 1/ε∞ of exact exchange, and HISS is a double range-separated hybrid. \"HSE06, relaxed\" is no single point, but has each structure converged again in HSE06. At each charge DFT relaxed starting structures about the site, and for a full shell that stayed there a learned potential proposed more. The lowest form at the site was taken, which needn't be the lowest in the cell. Where hops were searched, it then settled, step by step, into any lower minimum that it reaches with its electrons kept, either over less than 0.2 eV or, if that minimum is no hop away, by a way no higher than its lowest hop. Values are for the settled form unless they say otherwise. Only forms with the H on metal were searched, and a hydroxyl beside trapped electrons may lie lower, as one did by 1.1 eV in r²SCAN in a cell of amorphous SnO₂. Further electrons count as the defect's if a metal within 4.2 Å of the H has a good share of them, so their trap may be a new bond beside it. Some starts at −1 moved metals, an O or the H by 1 to 3 Å to make room for one, and how fast such a form arises is unknown. The learned potential followed up only the first round of those starts, and only where that gave a new or lower form. A formation energy has the Fermi level at the conduction edge, counts O from ½O₂ and H from ½H₂ at rest, and has Kumagai and Oba's correction for a charge's images. A level (q/q′) is the Fermi level at which those charges tie. Levels are counted from the same method's conduction edge in the perfect cell, with its atoms at rest, so a negative one is in the gap and a positive one in the band. A site that has no such form, as one that traps nothing, has no value. A random sample of defects was repeated, across some tens of amorphous oxides of In or Sn with various other cations. From each method's conduction edge, 136 levels lay on average 0.53 eV higher in r²SCAN than in the RPA with G₀W₀'s edge, and 0.38 higher in HSE06 (20 and 14% of G₀W₀'s gap). DD-PBE0's and HISS's differed from the RPA's by 2 and 4% of it (root mean squares), though their gaps are 19 and 23% wider. None of those was a one-electron level, or that of a hydroxyl's own search. Shallow forms may ionise in a larger cell. Nothing that this method gives for defects in this film has been checked against measurements. Against six measured amorphous oxides with Sn or Mg, HSE06's gaps were on average 31% too narrow, and HISS's and DD-PBE0's 12 and 15% off (root mean squares). What follows is of the same method in oxides of In, Ga and Zn alone. We found no measured thermodynamic level or formation energy of this defect in an amorphous film, so those and their trends with composition are unchecked. In crystalline ZnO, r²SCAN makes H on an O site a shallow donor, as is observed. Five of hydrogen's harmonic wavenumbers in crystalline ZnO and In₂O₃ were 5.3% from measured ones in r²SCAN (root mean square, with the stretches' anharmonicity taken out), which just misses our bar of 5%. This defect's two were 8% low and 5% high. HSE06's gap of amorphous InGaZnO₄ is 21% under measured ones, and DD-PBE0's and HISS's are 8 to 9% over."], "members": [{"member": "cell 1, site 62 (In4)", "r²SCAN": 0.29, "HSE06": 0.15, "DD-PBE0": -0.17, "HISS": -0.31, "HSE06, relaxed": 0.11}, {"member": "cell 1, site 82 (InGaSn)", "r²SCAN": 0.51, "HSE06": 0.44, "DD-PBE0": 0.12, "HISS": 0.09, "HSE06, relaxed": 0.42}, {"member": "cell 2, site 110 (In2Ga)", "r²SCAN": -0.08, "HSE06": -0.52, "DD-PBE0": -0.86, "HISS": -1.41, "HSE06, relaxed": -0.57}, {"member": "cell 2, site 96 (In2Ga)", "r²SCAN": -0.71, "HSE06": -0.62, "DD-PBE0": -0.95, "HISS": -0.92, "HSE06, relaxed": -0.7}, {"member": "cell 3, site 104 (In3Sn)", "r²SCAN": 0.09, "HSE06": -0.02, "DD-PBE0": -0.35, "HISS": -0.49, "HSE06, relaxed": -0.08}, {"member": "cell 3, site 149 (In3Sn)", "r²SCAN": -0.67, "HSE06": -0.84, "DD-PBE0": -1.18, "HISS": -1.43, "HSE06, relaxed": -0.84}, {"member": "cell 4, site 120 (InGa2)", "r²SCAN": -0.34, "HSE06": -0.34, "DD-PBE0": -0.67, "HISS": -0.69, "HSE06, relaxed": -0.37}, {"member": "cell 4, site 70 (In3)", "r²SCAN": 0.39, "HSE06": 0.32, "DD-PBE0": -0.01, "HISS": -0.12, "HSE06, relaxed": 0.31}, {"member": "cell 5, site 103 (In3Ga)", "r²SCAN": -0.14, "HSE06": -0.32, "DD-PBE0": -0.65, "HISS": -0.9, "HSE06, relaxed": -0.34}, {"member": "cell 6, site 123 (In3Ga)", "r²SCAN": 0.19, "HSE06": 0.06, "DD-PBE0": -0.27, "HISS": -0.42, "HSE06, relaxed": 0.02}], "agreement": {"margin": 0.05, "all methods": {"on_each_member's_sign": {"agree": 6, "disagree": 4}, "on_each_pair's_order": {"agree": 38, "disagree": 4, "too_close_to_tell": 3}}, "HSE06 against r²SCAN": {"on_each_member's_sign": {"agree": 9, "disagree": 0, "too_close_to_tell": 1}, "on_each_pair's_order": {"agree": 41, "disagree": 2, "too_close_to_tell": 2}, "mean_difference": -0.122, "mean_absolute_difference_as_percent_of_the_mean_size": 41.1, "mean_absolute_difference_in_changes_between_members_as_percent_of_their_mean_size": 29.8}, "DD-PBE0 against r²SCAN": {"on_each_member's_sign": {"agree": 6, "disagree": 3, "too_close_to_tell": 1}, "on_each_pair's_order": {"agree": 41, "disagree": 2, "too_close_to_tell": 2}, "mean_difference": -0.452, "mean_absolute_difference_as_percent_of_the_mean_size": 132.6, "mean_absolute_difference_in_changes_between_members_as_percent_of_their_mean_size": 30.5}, "HISS against r²SCAN": {"on_each_member's_sign": {"agree": 6, "disagree": 4}, "on_each_pair's_order": {"agree": 38, "disagree": 4, "too_close_to_tell": 3}, "mean_difference": -0.613, "mean_absolute_difference_as_percent_of_the_mean_size": 179.8, "mean_absolute_difference_in_changes_between_members_as_percent_of_their_mean_size": 65.9}, "HSE06, relaxed against r²SCAN": {"on_each_member's_sign": {"agree": 8, "disagree": 1, "too_close_to_tell": 1}, "on_each_pair's_order": {"agree": 41, "disagree": 2, "too_close_to_tell": 2}, "mean_difference": -0.157, "mean_absolute_difference_as_percent_of_the_mean_size": 46.6, "mean_absolute_difference_in_changes_between_members_as_percent_of_their_mean_size": 28.3}}}, {"quantity": "the barrier of the lowest hop found at charge +1 (from H on metal to a hydroxyl), in eV", "methods_and_checks": ["Plane-wave PAW DFT, in periodic amorphous cells of 52 to 72 metal atoms that a learned potential quenched and r²SCAN relaxed. r²SCAN found the structures, and the hybrids are single points there. DD-PBE0 has 1/ε∞ of exact exchange, and HISS is a double range-separated hybrid. \"HSE06, relaxed\" is no single point, but has each structure converged again in HSE06. At each charge DFT relaxed starting structures about the site, and for a full shell that stayed there a learned potential proposed more. The lowest form at the site was taken, which needn't be the lowest in the cell. Where hops were searched, it then settled, step by step, into any lower minimum that it reaches with its electrons kept, either over less than 0.2 eV or, if that minimum is no hop away, by a way no higher than its lowest hop. Values are for the settled form unless they say otherwise. Only forms with the H on metal were searched, and a hydroxyl beside trapped electrons may lie lower, as one did by 1.1 eV in r²SCAN in a cell of amorphous SnO₂. Further electrons count as the defect's if a metal within 4.2 Å of the H has a good share of them, so their trap may be a new bond beside it. Some starts at −1 moved metals, an O or the H by 1 to 3 Å to make room for one, and how fast such a form arises is unknown. The learned potential followed up only the first round of those starts, and only where that gave a new or lower form. A hop moves an O or H by over 1.5 Å to another site, or changes what an H is bonded to. It keeps any trapped electrons at every minimum and saddle on its way, and in r²SCAN has a barrier back of at least 0.15 eV. Its barrier is r²SCAN's highest saddle over the start, with no zero-point energy or correction for images. Where it has several, those within 0.1 eV of that one were tested too, and some lower ones, as where its prefactor is large. Its rate adds the waiting time over any of them that lengthens the wait by a quarter or more in some method. An untested one may still be the slowest. A rate is along that one way, and counts no time in any minimum but the start. A hop's end may fall further. A single hop may be undone, so these aren't the activation energies of diffusion. A hop is a site's lowest of its sort in r²SCAN, even where the defect would sooner ionise. A site has no value where none of that sort was converged, and may have none where its search suggests a lower one, so those that have one needn't be typical. Nor has it one in a method in which the hop is shallow, with a filled level at its start or a counted saddle over the conduction edge or within 0.3 eV of it. A random sample of defects was repeated, across some tens of amorphous oxides of In or Sn with various other cations. Against the RPA at the same structures, 227 barriers differed by 14% of their mean in r²SCAN, 8% in HSE06, 7% in DD-PBE0 and 18% in HISS (root mean squares). On average r²SCAN's were 7% lower, and HISS's 7% higher. The following tests are of the same methods in amorphous In–Ga–Zn oxides, and not in this film. Converged again in cells eight times as large, in r²SCAN at the lower cutoff, 61 barriers moved by 0.10 eV (root mean square; 12% of their mean), and most where the defect rearranges the film widely. Nine more had saddles whose filled level lay over r²SCAN's conduction edge or within 0.3 eV of it, and at least four of those ionised. Even with their electrons kept at the defect, the nine fell by 25% on average (17% in HSE06 at those structures), and two by over 75%. Nothing that this method gives for defects in this film has been checked against measurements. Against six measured amorphous oxides with Sn or Mg, HSE06's gaps were on average 31% too narrow, and HISS's and DD-PBE0's 12 and 15% off (root mean squares). What follows is of the same method in oxides of In, Ga and Zn alone. We found no measured barrier or rate that is known to be this defect's, so these values are unchecked. Models of films' anneals and transistors' drift that were built on like calculations have missed their tests against measurements."], "members": [{"member": "cell 1, site 62 (In4)", "r²SCAN": 1.16, "HSE06": 1.21, "DD-PBE0": 1.24, "HISS": 1.48, "HSE06, relaxed": 1.21}, {"member": "cell 1, site 82 (InGaSn)", "r²SCAN": 0.79, "HSE06": 0.81, "DD-PBE0": 0.82, "HISS": 0.89, "HSE06, relaxed": 0.81}, {"member": "cell 2, site 110 (In2Ga)", "r²SCAN": 0.89, "HSE06": 1.05, "DD-PBE0": 1.07, "HISS": 1.39, "HSE06, relaxed": 1.04}, {"member": "cell 2, site 96 (In2Ga)", "r²SCAN": 1.03, "HSE06": 1.03, "DD-PBE0": 1.04, "HISS": 1.22, "HSE06, relaxed": 1.04}, {"member": "cell 3, site 104 (In3Sn)", "r²SCAN": 0.87, "HSE06": 0.88, "DD-PBE0": 0.89, "HISS": 1.07, "HSE06, relaxed": 0.88}, {"member": "cell 3, site 149 (In3Sn)", "r²SCAN": 0.97, "HSE06": 0.96, "DD-PBE0": 0.97, "HISS": 1.13, "HSE06, relaxed": 0.95}, {"member": "cell 4, site 120 (InGa2)", "r²SCAN": 1.23, "HSE06": 1.5, "DD-PBE0": 1.52, "HISS": 1.96, "HSE06, relaxed": 1.5}, {"member": "cell 4, site 70 (In3)", "r²SCAN": 1.54, "HSE06": 1.44, "DD-PBE0": 1.45, "HISS": 1.46, "HSE06, relaxed": 1.42}, {"member": "cell 5, site 103 (In3Ga)", "r²SCAN": 0.91, "HSE06": 0.78, "DD-PBE0": 0.8, "HISS": 0.91, "HSE06, relaxed": 0.76}, {"member": "cell 5, site 76 (In3Ga)", "note": "Its defect led to a lower form of the cell. In r²SCAN it would probably ionise first.", "r²SCAN": 1.34, "HSE06": 1.27, "DD-PBE0": 1.28, "HISS": 1.32, "HSE06, relaxed": 1.27}, {"member": "cell 6, site 123 (In3Ga)", "r²SCAN": 0.96, "HSE06": 1.03, "DD-PBE0": 1.05, "HISS": 1.32, "HSE06, relaxed": 1.04}], "agreement": {"margin": 0.05, "all methods": {"on_each_member's_sign": {"agree": 11, "disagree": 0}, "on_each_pair's_order": {"agree": 39, "disagree": 8, "too_close_to_tell": 8}}, "HSE06 against r²SCAN": {"on_each_member's_sign": {"agree": 11, "disagree": 0}, "on_each_pair's_order": {"agree": 43, "disagree": 3, "too_close_to_tell": 9}, "mean_difference": 0.0245, "mean_absolute_difference_as_percent_of_the_mean_size": 7.6, "mean_absolute_difference_in_changes_between_members_as_percent_of_their_mean_size": 49.9}, "DD-PBE0 against r²SCAN": {"on_each_member's_sign": {"agree": 11, "disagree": 0}, "on_each_pair's_order": {"agree": 42, "disagree": 3, "too_close_to_tell": 10}, "mean_difference": 0.04, "mean_absolute_difference_as_percent_of_the_mean_size": 8.2, "mean_absolute_difference_in_changes_between_members_as_percent_of_their_mean_size": 51.4}, "HISS against r²SCAN": {"on_each_member's_sign": {"agree": 11, "disagree": 0}, "on_each_pair's_order": {"agree": 39, "disagree": 8, "too_close_to_tell": 8}, "mean_difference": 0.224, "mean_absolute_difference_as_percent_of_the_mean_size": 22.8, "mean_absolute_difference_in_changes_between_members_as_percent_of_their_mean_size": 106.5}, "HSE06, relaxed against r²SCAN": {"on_each_member's_sign": {"agree": 11, "disagree": 0}, "on_each_pair's_order": {"agree": 43, "disagree": 3, "too_close_to_tell": 9}, "mean_difference": 0.0209, "mean_absolute_difference_as_percent_of_the_mean_size": 8.1, "mean_absolute_difference_in_changes_between_members_as_percent_of_their_mean_size": 52.4}}}, {"quantity": "the barrier of the lowest hop found at charge +1 (H moves among the metals), in eV", "methods_and_checks": ["Plane-wave PAW DFT, in periodic amorphous cells of 52 to 72 metal atoms that a learned potential quenched and r²SCAN relaxed. r²SCAN found the structures, and the hybrids are single points there. DD-PBE0 has 1/ε∞ of exact exchange, and HISS is a double range-separated hybrid. \"HSE06, relaxed\" is no single point, but has each structure converged again in HSE06. At each charge DFT relaxed starting structures about the site, and for a full shell that stayed there a learned potential proposed more. The lowest form at the site was taken, which needn't be the lowest in the cell. Where hops were searched, it then settled, step by step, into any lower minimum that it reaches with its electrons kept, either over less than 0.2 eV or, if that minimum is no hop away, by a way no higher than its lowest hop. Values are for the settled form unless they say otherwise. Only forms with the H on metal were searched, and a hydroxyl beside trapped electrons may lie lower, as one did by 1.1 eV in r²SCAN in a cell of amorphous SnO₂. Further electrons count as the defect's if a metal within 4.2 Å of the H has a good share of them, so their trap may be a new bond beside it. Some starts at −1 moved metals, an O or the H by 1 to 3 Å to make room for one, and how fast such a form arises is unknown. The learned potential followed up only the first round of those starts, and only where that gave a new or lower form. A hop moves an O or H by over 1.5 Å to another site, or changes what an H is bonded to. It keeps any trapped electrons at every minimum and saddle on its way, and in r²SCAN has a barrier back of at least 0.15 eV. Its barrier is r²SCAN's highest saddle over the start, with no zero-point energy or correction for images. Where it has several, those within 0.1 eV of that one were tested too, and some lower ones, as where its prefactor is large. Its rate adds the waiting time over any of them that lengthens the wait by a quarter or more in some method. An untested one may still be the slowest. A rate is along that one way, and counts no time in any minimum but the start. A hop's end may fall further. A single hop may be undone, so these aren't the activation energies of diffusion. A hop is a site's lowest of its sort in r²SCAN, even where the defect would sooner ionise. A site has no value where none of that sort was converged, and may have none where its search suggests a lower one, so those that have one needn't be typical. Nor has it one in a method in which the hop is shallow, with a filled level at its start or a counted saddle over the conduction edge or within 0.3 eV of it. A random sample of defects was repeated, across some tens of amorphous oxides of In or Sn with various other cations. Against the RPA at the same structures, 227 barriers differed by 14% of their mean in r²SCAN, 8% in HSE06, 7% in DD-PBE0 and 18% in HISS (root mean squares). On average r²SCAN's were 7% lower, and HISS's 7% higher. The following tests are of the same methods in amorphous In–Ga–Zn oxides, and not in this film. Converged again in cells eight times as large, in r²SCAN at the lower cutoff, 61 barriers moved by 0.10 eV (root mean square; 12% of their mean), and most where the defect rearranges the film widely. Nine more had saddles whose filled level lay over r²SCAN's conduction edge or within 0.3 eV of it, and at least four of those ionised. Even with their electrons kept at the defect, the nine fell by 25% on average (17% in HSE06 at those structures), and two by over 75%. Nothing that this method gives for defects in this film has been checked against measurements. Against six measured amorphous oxides with Sn or Mg, HSE06's gaps were on average 31% too narrow, and HISS's and DD-PBE0's 12 and 15% off (root mean squares). What follows is of the same method in oxides of In, Ga and Zn alone. We found no measured barrier or rate that is known to be this defect's, so these values are unchecked. Models of films' anneals and transistors' drift that were built on like calculations have missed their tests against measurements."], "members": [{"member": "cell 1, site 62 (In4)", "r²SCAN": 1.99, "HSE06": 1.89, "DD-PBE0": 1.89, "HISS": 1.87, "HSE06, relaxed": 1.9}, {"member": "cell 2, site 110 (In2Ga)", "r²SCAN": 2.13, "HSE06": 2.39, "DD-PBE0": 2.41, "HISS": 2.8, "HSE06, relaxed": 2.39}, {"member": "cell 2, site 96 (In2Ga)", "r²SCAN": 1.78, "HSE06": 1.79, "DD-PBE0": 1.8, "HISS": 1.94, "HSE06, relaxed": 1.81}, {"member": "cell 3, site 104 (In3Sn)", "r²SCAN": 1.98, "HSE06": 2.13, "DD-PBE0": 2.14, "HISS": 2.37, "HSE06, relaxed": 2.12}, {"member": "cell 4, site 120 (InGa2)", "r²SCAN": 2.4, "HSE06": 2.21, "DD-PBE0": 2.21, "HISS": 2.08, "HSE06, relaxed": 2.28}, {"member": "cell 5, site 103 (In3Ga)", "r²SCAN": 1.05, "HSE06": 0.97, "DD-PBE0": 0.97, "HISS": 1.02, "HSE06, relaxed": 0.97}, {"member": "cell 5, site 76 (In3Ga)", "note": "Its defect led to a lower form of the cell. In r²SCAN it would probably ionise first.", "r²SCAN": 1.78, "HSE06": 2.04, "DD-PBE0": 2.05, "HISS": 2.4, "HSE06, relaxed": 2.04}, {"member": "cell 6, site 123 (In3Ga)", "r²SCAN": 2.14, "HSE06": 2.07, "DD-PBE0": 2.08, "HISS": 2.15, "HSE06, relaxed": 2.05}], "agreement": {"margin": 0.05, "all methods": {"on_each_member's_sign": {"agree": 8, "disagree": 0}, "on_each_pair's_order": {"agree": 16, "disagree": 8, "too_close_to_tell": 4}}, "HSE06 against r²SCAN": {"on_each_member's_sign": {"agree": 8, "disagree": 0}, "on_each_pair's_order": {"agree": 21, "disagree": 3, "too_close_to_tell": 4}, "mean_difference": 0.03, "mean_absolute_difference_as_percent_of_the_mean_size": 7.3, "mean_absolute_difference_in_changes_between_members_as_percent_of_their_mean_size": 46.5}, "DD-PBE0 against r²SCAN": {"on_each_member's_sign": {"agree": 8, "disagree": 0}, "on_each_pair's_order": {"agree": 21, "disagree": 3, "too_close_to_tell": 4}, "mean_difference": 0.0375, "mean_absolute_difference_as_percent_of_the_mean_size": 7.6, "mean_absolute_difference_in_changes_between_members_as_percent_of_their_mean_size": 48.3}, "HISS against r²SCAN": {"on_each_member's_sign": {"agree": 8, "disagree": 0}, "on_each_pair's_order": {"agree": 16, "disagree": 8, "too_close_to_tell": 4}, "mean_difference": 0.172, "mean_absolute_difference_as_percent_of_the_mean_size": 15.2, "mean_absolute_difference_in_changes_between_members_as_percent_of_their_mean_size": 97.8}, "HSE06, relaxed against r²SCAN": {"on_each_member's_sign": {"agree": 8, "disagree": 0}, "on_each_pair's_order": {"agree": 21, "disagree": 3, "too_close_to_tell": 4}, "mean_difference": 0.0387, "mean_absolute_difference_as_percent_of_the_mean_size": 7.0, "mean_absolute_difference_in_changes_between_members_as_percent_of_their_mean_size": 42.3}}}]}